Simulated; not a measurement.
{"formula": "Cs2ZnRu(CN)6", "space_group": "Fm-3m", "property": "Mössbauer parameters", "of": {"nucleus": "99Ru"}, "method": {"name": "r²SCAN", "program": "dft", "known_error": "In our tests its isomer shifts missed 11 measured ones by 0.06 mm/s on average, of a range of 1.9."}, "notes": ["The parameters are for atoms at rest. Velocities are for the γ ray of 89.4 keV.", "The isomer shift is against Ru metal, from the density at the nucleus by a straight line that is fitted to the measured shifts of 11 sites. Four of those are complex ions, which we calculated in salts of our own choice.", "The remaining notes are on the crystal's structure and ground state.", "The gap in r²SCAN is typically 20 to 30% too narrow, by our tests."], "values": {"sites": {"Ru": {"isomer_shift_mm_per_s": -0.06, "quadrupole_coupling_mm_per_s": 0}}}, "structure": {"cell": {"a": 10.602}, "sites": [["Cs", "8c", 0.25, 0.25, 0.25], ["Zn", "4a", 0, 0, 0], ["Ru", "4b", 0.5, 0.5, 0.5], ["C", "24e", 0.3102, 0, 0], ["N", "24e", 0.2002, 0, 0]], "relaxed_in": "r²SCAN", "starting_structure": "a calculated one from the Materials Cloud three-dimensional crystals database, as copied in the data set Massive Atomic Diversity"}, "ground_state": {"method": "r²SCAN", "program": "dft", "energy_above_hull_meV_per_atom": 0, "magnetic_order": "none"}, "notes_on_the_results": {"notes": ["By Löwdin's projections, Ru's d orbitals hold 7.04 electrons. These counts move charge from anions to cations, so they compare only between sites with like neighbours, and to about 0.03 electron."]}, "run_times": {"this_property": ["r²SCAN single point with electric field gradients (16 atoms, 5×5×5 k-mesh): 15 s on 4 vCPUs (AMD EPYC).", "r²SCAN single point (16 atoms, 5×5×5 k-mesh): 11 s on 4 vCPUs (AMD EPYC).", "Together these used 1.7 vCPU-minutes."]}}